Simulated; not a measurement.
{"formula": "LaPO4", "space_group": "P2_1/c", "property": "surface energy and band edges", "of": {"face": "(0 1 0)", "termination": "O, with O at 0.71 Å and LaPO at 1.11 Å beneath it as cut"}, "method": {"name": "r²SCAN on a slab, with HSE06 for the band edges that are marked so", "program": "dft", "known_error": "In our tests on ten faces, ionisation energies were on average 0.4 eV off in HSE06 and 0.8 in r²SCAN, and up to 1.1 and 1.7 too low (MgO), and seven faces' affinities 0.3 and 0.4 eV off on average, and up to 0.9 and 1.2; the surface energy is untested."}, "notes": ["The band edges are the crystal's own, and leave out the face's states in the gap.", "The cut parts a slightly buckled plane of atoms, and a face that ends in the whole plane can have very different values.", "The cut breaks 13.8 La–O (2.49 to 2.61 Å) bonds per nm², for the two new faces together.", "The slab is bare and stoichiometric. A learned potential (PET-OMat) chose its cut and starting positions, from which r²SCAN relaxed it, with its middle held. A reconstruction may have been missed.", "The remaining notes are on the crystal's structure and ground state.", "The gap in r²SCAN is typically 20 to 30% too narrow, by our tests."], "caution": "The crystal's structure or ground state is in some doubt; see the notes after the results.", "values": {"surface_energy_J_per_m2": 0.63, "ionisation_energy_eV": 7.33, "electron_affinity_eV": 1.96, "ionisation_energy_hse06_eV": 8.14, "electron_affinity_hse06_eV": 0.65, "gap_at_face_eV": 5.02, "filled_surface_states_above_valence_top_eV": 0.12, "empty_surface_states_below_conduction_bottom_eV": 0.24, "tensile_surface_stress_averaged_over_directions_N_per_m": 1.8, "outer_atoms_move_out_from_slab_middle_A": {"O": -0.1}}, "structure": {"cell": {"a": 6.511, "b": 7.097, "c": 8.299, "beta": 126.42}, "sites": [["La", "4e", 0.1818, 0.16, 0.2826], ["P", "4e", 0.3078, 0.6638, 0.1953], ["O", "4e", 0.1173, 0.6693, 0.6195], ["O", "4e", 0.1958, 0.5078, 0.2506], ["O", "4e", 0.3293, 0.6075, 0.0264], ["O", "4e", 0.4186, 0.215, 0.1291]], "relaxed_in": "r²SCAN", "starting_structure": "a measured one from the Crystallography Open Database", "slab": {"atoms": 72, "thickness_A": 21.3, "surface_cell": {"a": 6.51, "b": 6.86, "gamma": 76.7}}}, "ground_state": {"method": "r²SCAN", "program": "dft", "energy_above_hull_meV_per_atom": 0, "magnetic_order": "none"}, "notes_on_the_results": {"notes": ["The remaining notes are on the crystal's structure and ground state.", "Only estimates put some other structures of this formula higher, so one may still be lower. They rest partly on a stored DFT result in the DFT code's r²SCAN, and partly on structures that a learned potential relaxed, and DFT didn't."]}, "run_times": {"this_property": ["The learned potential PET-OMat, first guess at the structure, which DFT may not use (24 atoms): 9 s on 4 vCPUs (AMD EPYC).", "The learned potential PET-OMat, screening and relaxations of candidate slabs, 3 runs (at most 128 atoms): from 4.0 min (1 face) to 19 min (16 faces) on 16 vCPUs (AMD EPYC), summing to 28 min.", "r²SCAN relaxation in a fixed cell, 8 runs (cell with vacuum): from 22 s (48 atoms, 9 k-points, 7 steps) to 61 s (72 atoms, 9 k-points, 6 steps) on 16 vCPUs (AMD EPYC), summing to 5.2 min.", "r²SCAN single point, 9 runs (cell with vacuum): from 14 s (48 atoms, 12 k-points) to 55 s (120 atoms, 12 k-points) on 16 vCPUs (AMD EPYC), summing to 4.1 min.", "r²SCAN single point, 6 runs: from 14 s (24 atoms, 48 k-points) to 35 s (48 atoms, 4 k-points, cell with vacuum) on 4 vCPUs (AMD EPYC), summing to 2.6 min.", "r²SCAN single point with band energies, 4 runs (12 k-points, cell with vacuum): from 58 s (72 atoms, bands at 20 k-points) to 2.2 min (120 atoms, bands at 17 k-points) on 16 vCPUs (AMD EPYC), summing to 5.5 min.", "r²SCAN single point with band energies, 2 runs (24 atoms, bands at 1 k-point): 9 s (3×3×3 k-mesh) and 11 s (24 k-points) on 4 vCPUs (AMD EPYC).", "HSE06 single point with band energies (24 atoms, 3×3×3 k-mesh, bands at 2 k-points): 28 s on 16 vCPUs (AMD EPYC).", "HSE06 single point, 4 runs (4 k-points, cell with vacuum): from 13 min (48 atoms) to 2.3 h (72 atoms) on 16 vCPUs (AMD EPYC), summing to 3.0 h.", "Together these used 59 vCPU-hours.", "These runs were for 4 cuts of its faces together."]}}